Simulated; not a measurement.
{"formula": "Sr2Rh4ZnGa3", "space_group": "P-4m2", "property": "plasma frequency and Fermi velocity", "method": {"name": "r²SCAN", "program": "The DFT code and BoltzTraP2 26.3.1", "known_error": "In our tests on 28 metals, its plasma frequencies missed the measured ones by 13% in the median and were mostly too high, most of all in the magnets Fe and FeSn, at 1.7 and 2.6 times the measured."}, "notes": ["BoltzTraP2 interpolated the bands from 276 irreducible k-points. The sums over the Fermi surface are at 300 K, without spin–orbit coupling. The plasma frequency is Drude's, unscreened. All electrons are taken to have one mean free path λ, which isn't calculated. Correlations that make electrons heavier are left out."], "structure": {"cell": {"a": 4.353, "c": 9.97}, "sites": [["Sr", "2g", 0, 0.5, 0.2429], ["Rh", "1a", 0, 0, 0], ["Rh", "1b", 0.5, 0.5, 0], ["Rh", "2g", 0, 0.5, 0.6238], ["Zn", "1c", 0.5, 0.5, 0.5], ["Ga", "1d", 0, 0, 0.5], ["Ga", "2g", 0, 0.5, 0.8786]], "relaxed_in": "r²SCAN", "starting_structure": "a calculated one from the Alexandria database"}, "values": {"plasma_frequency_eV": 3.43, "rms_fermi_velocity_1e5_m_per_s": 4.75, "resistivity_times_mean_free_path_1e-16_ohm_m2": 21.4, "lowest_plasma_frequency_eV": 2.77, "highest_plasma_frequency_eV": 3.72, "resistivity_times_mean_free_path_along_best_axis_1e-16_ohm_m2": 18.3, "resistivity_times_mean_free_path_along_worst_axis_1e-16_ohm_m2": 31.8}, "ground_state": {"method": "r²SCAN", "program": "dft", "energy_above_hull_meV_per_atom": 20, "magnetic_order": "none"}, "notes_on_the_results": {"notes": ["The plasma frequency is 3.72 eV in the ab plane and 2.77 along c, with a root mean square of 3.43. On their own k-mesh, these sums have 0.38 states per eV and atom at the Fermi level.", "The resistivity times λ is 18.3 × 10⁻¹⁶ Ω m² in the ab plane and 31.8 along c, with a harmonic mean of 21.4."]}, "run_times": {"this_property": ["r²SCAN single point with band energies (10 atoms, 256 k-points, bands at 50 k-points): 27 s on 4 vCPUs (AMD EPYC).", "r²SCAN single point with band energies, 4 runs (10 atoms, 256 k-points): from 16 s (bands at 126 k-points) to 38 s (bands at 320 k-points) on 16 vCPUs (AMD EPYC), summing to 1.9 min.", "BoltzTraP2, band interpolation and Boltzmann transport, 3 runs (10 atoms, 7 bands): from 4 s (50 irreducible k-points) to 4 s (276 irreducible k-points) on 4 vCPUs (AMD EPYC), summing to 12 s.", "Together these used 34 vCPU-minutes."]}}